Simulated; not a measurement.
{"property": "capture of carriers at a defect's level", "host": "α-Al₂O₃", "formula": "Al2O3", "space_group": "R-3c", "defect": "Ge on a site of Al next to N on a site of O", "symbol": "Ge_Al–N_O", "level": "(+2/+1)", "series": ["Capture at the levels of Ge_Al–N_O in α-Al₂O₃", "Capture at the (+2/+1) level of Ge_Al in α-Al₂O₃, alone and with a neighbouring defect", "Capture at the (+2/+1) level of N_O in α-Al₂O₃, alone and with a neighbouring defect"], "method": "Every value is calculated by DFT, and not measured, in our plane-wave PAW DFT code. Each is under its method's name: the screened hybrid HSE06; DD-r²SCAN, which is r²SCAN with a share of 1/ε∞ = 0.322 of unscreened exact exchange; the middle-range hybrid HISS; or plain r²SCAN, whose gap is too narrow. The cell has 190 sites, on r²SCAN's lattice, with one mean-value k-point and smooth cutoffs centred on 510 eV (HSE06 and HISS) and 540 eV (DD-r²SCAN and r²SCAN). Each charge's start came from a search of many sites, shapes and spins in r²SCAN and HSE06, on an earlier build. HSE06 relaxed those starts. To find two states that a downhill path joins, one charge's structure is then given the other charge and relaxed. Each method relaxed both states at those spins, and followed each along the line through the minima, with closed shells kept unpolarised. Lower electronic states were searched for at both minima's structures, and not at the other points. The points take a looser SCF tolerance than the default, which moved a test's energy by under 0.2 meV. Where the carrier leaves its orbital on the defect, the difference of the two curves is extended as a straight line. Levels have Kumagai and Oba's correction (Phys. Rev. B 89, 195205), and count from that method's own band edges. The ions beyond the cell are added, as a second vibration that a point charge displaces, to the relaxation energies, Huang–Rhys factors, light, barriers and cross-sections. Cross-sections follow Alkauskas, Yan and Van de Walle (Phys. Rev. B 90, 075202), on each method's anharmonic curves. All take HSE06's electron–phonon coupling with the bands within 26 meV of the edge, uncorrected for the cell's charge, and a point charge's Sommerfeld factor at HSE06's harmonic mean mass. That analysis is by our own code. There is no spin–orbit coupling, dispersion term, vibrational entropy or narrowing of the gap by vibrations.", "lab_check": {"result": "This kind missed most of the marks that were set before it was compared with measurements. Only its levels passed. The figures are HSE06's, mostly for Si, Ge and GaN, and no gate oxide or silicon nitride was checked.", "levels": "Passed in HSE06 and DD-r²SCAN, and missed in the other two. 55 of 57 were found, and missed by 0.13 eV on average (10% of the gap), and by up to 0.67. DD-r²SCAN's missed by 0.13, HISS's by 0.18 and r²SCAN's by 0.28. Differences within a host missed by 0.14 eV, which is 90% of their mean size, though those over 0.2 eV had the right sign in 93% of pairs. The only three in oxides (Ga₂O₃ and ZnO) were all about 0.4 eV too shallow (34 to 71% of their depth). HSE06's gaps of GaN and AlN are 8% too narrow, and the other hybrids' 5 to 16% too wide. Oxides' gaps may be further off.", "relaxation_energies": "Missed. 20 were too large by 0.17 eV on average (53% of the measured mean), as an offset and not a factor, and the other hybrids' were larger still. In GaN about 0.07 eV of that comes from how the measured ones are defined. Changes within a host were good to 28%, and those over 0.1 eV had the right sign in 96% of pairs. Ten phonon energies were 37% too low, largely as they leave out the ions beyond the cell.", "light": "Missed. All 16 energies were too low, by 0.45 eV on average (17%; DD-r²SCAN's missed by 12% and HISS's by 11%) and by up to 1.3 in ZnO, though changes over 0.2 eV within a host all had the right sign. Ten widths in GaN were within 11% on average, but their order was unreliable.", "cross_sections": "Missed badly. 30 of 44 got a value. The 16 that release under three times their relaxation energy were off by a median factor of 10, and by up to 10⁵. The other 14 were off by a median factor of about 6,000, and by up to 10¹⁰ or more, nearly all too low, as were all 7 at attractive centres.", "barriers": "Missed. The cross-sections' own had a value for only 11, which missed by 0.02 eV on average, or as much as their size. Of the 16 classical barriers on the curves, 8 were under 0.1 eV, and the rest were 0.12 to 2.3 eV. So a high barrier or a small cross-section here doesn't show that the real capture is slow."}, "known_error": "A random sample, of 69 levels of 25 defects, was repeated in HSE06 in a cell about twice as large, at one k-point. In gaps over 2 eV the levels moved by 0.3% of the gap on average, the relaxation energies by 1.5% of their mean and the barriers by 5% of theirs. In narrower gaps those were 1.3%, 7% and 27%, the last mostly in a few cases. Cross-sections typically moved under twofold, but at worst by over 10⁵ (in Ge). By the later, fuller set of those repeats, about one in nine distances between the minima, and one in seven Huang–Rhys factors, moved by 10% or more. Searching 26 crossings in all coordinates changed their barriers by about 20% of their mean, and lowered 5 by over 0.1 eV. In a small cell, VASP's HSE06 repeated 172 sums of the two relaxation energies to 0.3% of their mean in the wider gaps, and to 0.5% in the narrower. In one more it ended in another electronic state, and was 55% higher. A barrier that rests on an extended curve is rough. Searching 61 defects again, with three times the random moves, found a lower state at 7 of their 183 stable charges (4%).", "definitions": "Q is the mass-weighted distance along the straight line from the higher charge's minimum (x = 0) to the lower's (x = 1). A charge's relaxation energy is its energy at the other's structure above its own minimum. Its phonon energy is from the cell's curvature along Q about that minimum, and its Huang–Rhys factor counts the phonons in its relaxation. A barrier on the curves is the least classical energy at which the two states meet, with the carrier at its band's edge. Tunnelling or a crossing off the line can make a real activation energy far lower, and a repulsive centre's field adds to it. Marcus's is (released − λ)²/4λ, for the mean relaxation energy λ, where the two are within twofold. A capture is inverted if it releases more than the final charge's relaxation energy. Light's energies are vertical ones, between the level and that band's edge. They're given where they lie in the gap and both charges keep the carrier on the defect, and don't show that it glows. A width is at half height, for a Gaussian. It takes one vibration along the line for all those in the cell, and so is narrower than they would give wherever soft and stiff ones both take part. A cross-section is for direct capture by many phonons alone, into one final structure, and is the coefficient over √(3kT/m), with the density-of-states mass. It leaves out capture through excited or hydrogen-like states, other vibrations, Auger capture and light, so a real one can be far larger. The carrier is taken to be in its band, though many oxides trap holes by themselves. A host's atom between the sites, with an empty site beside it, has sometimes just swung aside by about 1 Å, with its bonds whole. A small v is a vacancy.", "notes_with_values_in_HSE06_unless_they_name_another_method": ["Some of these results are doubtful; see the notes after them."], "band_gap_eV": {"HSE06": 8.11, "DD-r²SCAN": 10.15, "HISS": 9.45, "r²SCAN": 7.15}, "level_above_valence_band_eV": {"HSE06": 0.83, "DD-r²SCAN": 1.58, "HISS": 1.3, "r²SCAN": -0.18}, "distance_between_the_minima_u½Å": {"HSE06": 4.01, "DD-r²SCAN": 4.05, "HISS": 4.1, "r²SCAN": 3.85}, "longest_move_of_an_atom_Å": {"HSE06": 0.74, "DD-r²SCAN": 0.75, "HISS": 0.76, "r²SCAN": 0.71}, "part_of_each_relaxation_energy_from_ions_beyond_the_cell_eV": 0.39, "states": [{"charge": 2, "net_spin_μB": 0, "structure_in_HSE06": "One Ge lies on a 6-fold site of Al, with 5 O at 1.85 to 1.99 Å and 1 N at 1.89 Å. One N lies 0.41 Å from a 4-fold site of O, with 1 O at 1.56 Å, 1 Ge at 1.89 Å and 2 Al at 1.99 Å. Those two atoms are 1.89 Å apart. Of the host's other atoms, these have drawn apart: Al–O from 1.97 to 2.93 Å.", "relaxation_is_a_rough_one_from_an_extended_curve_in": "r²SCAN", "relaxation_energy_eV": {"HSE06": 1.99, "DD-r²SCAN": 2.35, "HISS": 2.47, "r²SCAN": 1.17}, "phonon_energy_meV": {"HSE06": 78, "DD-r²SCAN": 79, "HISS": 85, "r²SCAN": 65}, "Huang_Rhys_factor": {"HSE06": 24.0, "DD-r²SCAN": 28.0, "HISS": 28.0, "r²SCAN": 16.0}}, {"charge": 1, "net_spin_μB": 1, "structure_in_HSE06": "One Ge lies on a 6-fold site of Al, with 1 N at 1.85 Å and 5 O at 1.85 to 1.99 Å. One N lies on a 4-fold site of O, with 1 Ge at 1.85 Å and 3 Al at 1.92 to 2.10 Å. Those two atoms are 1.85 Å apart.", "relaxation_energy_eV": {"HSE06": 5.24, "DD-r²SCAN": 5.68, "HISS": 5.89, "r²SCAN": 4.79}, "phonon_energy_meV": {"HSE06": 49, "DD-r²SCAN": 51, "HISS": 51, "r²SCAN": 49}, "Huang_Rhys_factor": {"HSE06": 100.0, "DD-r²SCAN": 110.0, "HISS": 110.0, "r²SCAN": 94.0}}], "electron_capture": {"reaction": "Ge_Al–N_O(+2) + e⁻ → Ge_Al–N_O(+1)", "centre": "attractive", "energy_released_eV": {"HSE06": 7.29, "DD-r²SCAN": 8.57, "HISS": 8.14, "r²SCAN": 7.33}, "barrier_rests_on_an_extended_curve_in": "HSE06, DD-r²SCAN, HISS and r²SCAN", "barrier_on_the_curves_eV": {"DD-r²SCAN": "0.6 to 1.3, by where the extension begins", "r²SCAN": "0.4 to 0.8, by where the extension begins"}, "emitted_light_eV": {"HSE06": 2.04, "DD-r²SCAN": 2.89, "HISS": 2.26, "r²SCAN": 2.53}, "its_width_at_0_K_eV": {"HSE06": 1.26, "DD-r²SCAN": 1.35, "HISS": 1.31, "r²SCAN": 1.34}, "doubts_on_the_cross_section": "In HSE06 and HISS the curves cross close to the minimum at which the coupling was taken, where a coupling that is linear in the move vanishes, so the cross-section may be off tenfold or more, mostly by being too small. An attractive centre often captures much faster through its hydrogen-like states.", "direct_multiphonon_cross_section_at_300_K_cm²": {"HSE06": 1.4e-15, "HISS": 7e-16}, "its_range_among_the_hybrids_in_decades": 0.3, "in_HSE06": {"coupling_eV_per_u½Å": 0.43, "coupling_taken_at": "Ge_Al–N_O(+2)", "Sommerfeld_factor_at_300_K": 20.0, "coefficient_at_300_K_cm³_per_s": 2.7e-08, "cross_section_cm²": {"150 K": 2e-15, "450 K": 1.7e-15}, "its_activation_energy_near_300_K_eV": 0.0}}, "hole_capture": {"reaction": "Ge_Al–N_O(+1) + h⁺ → Ge_Al–N_O(+2)", "centre": "repulsive", "energy_released_eV": {"HSE06": 0.83, "DD-r²SCAN": 1.58, "HISS": 1.3, "r²SCAN": -0.18}, "absorbed_light_that_frees_the_carrier_eV": {"HSE06": 6.07, "DD-r²SCAN": 7.26, "HISS": 7.19, "r²SCAN": 4.62}, "direct_multiphonon_cross_section_at_300_K_cm²": {"HSE06": "under 1e-24", "DD-r²SCAN": 7.8e-21, "HISS": 2.4e-24, "r²SCAN": "under 1e-24"}, "in_HSE06": {"coupling_eV_per_u½Å": 0.0081, "coupling_taken_at": "Ge_Al–N_O(+2)", "Sommerfeld_factor_at_300_K": 0.0013}}, "agreement_between_methods": {"the_level_lies": {"in the gap's lower half": "HSE06, DD-r²SCAN and HISS", "outside the gap": "r²SCAN"}, "the_lower_barrier_on_the_curves_is": {"the electron's": "HSE06", "neither, within 0.05 eV or both too high": "HISS"}, "the_electron's_capture_is": {"inverted": "HSE06, DD-r²SCAN, HISS and r²SCAN"}, "the_hole's_capture_is": {"not inverted": "HSE06, DD-r²SCAN, HISS and r²SCAN"}, "range_of_λ_among_the_hybrids_as_percent_of_its_mean": 14}, "atoms_in_HSE06": {"orbital_that_takes_the_carrier": "By Löwdin's projections at x = 0.43 and one k-point, which can make like atoms differ, it has 58% on N1 (mostly p) and 26% on O1 (mostly p), and 1% on the half of the atoms that is furthest from the defect.", "bonds_and_near_distances_that_change_most_Å_from_+2_to_+1": ["N1–O1 1.561 → 2.701", "Al6–O1 2.932 → 2.049", "Al3–N1 2.333 → 2.048", "Al4–O1 2.129 → 1.960", "Al5–O1 2.026 → 1.868", "Al2–O7 1.814 → 1.934"], "columns": "atom | place at x = 0, in Å from the defect's middle | move to x = 1, in Å | moments at x = 0 and 1, in μB | Bader charges likewise", "nearest_atoms": ["Ge1 | 0.29 0.68 0.58 | -0.03 -0.03 0.02 | 0.00 0.03 | 2.53 2.52", "N1 | -0.29 -0.68 -0.58 | -0.23 -0.12 0.34 | 0.00 0.70 | -1.21 -1.51", "O1 | 0.67 -0.62 -1.82 | 0.47 -0.15 -0.56 | 0.00 0.04 | -1.15 -1.70", "O2 | 1.96 0.75 -0.20 | -0.06 -0.03 -0.04 | 0.00 0.01 | -1.58 -1.57", "O3 | -0.65 2.05 -0.25 | -0.01 -0.02 0.01 | 0.00 0.00 | -1.58 -1.58", "O4 | 1.00 1.88 1.90 | -0.01 0.00 -0.01 | 0.00 0.00 | -1.60 -1.61", "O5 | -1.18 0.62 1.84 | -0.03 0.03 0.07 | 0.00 0.02 | -1.60 -1.61", "O6 | 0.99 -0.64 1.89 | 0.00 0.00 0.03 | 0.00 0.00 | -1.62 -1.63", "Al1 | -2.18 -0.71 -1.21 | -0.01 -0.02 0.04 | 0.00 0.02 | 2.58 2.58", "Al2 | 0.13 -2.36 -1.58 | 0.10 0.15 -0.04 | 0.00 0.03 | 2.58 2.58", "Al3 | 0.34 -2.19 1.08 | -0.04 0.02 -0.02 | 0.00 0.03 | 2.58 2.58", "O7 | -0.47 -3.44 -0.26 | 0.00 0.03 -0.03 | 0.00 0.00 | -1.73 -1.73", "Al4 | 2.63 -0.80 -1.03 | 0.00 0.01 -0.09 | 0.00 0.00 | 2.59 2.59", "O8 | -1.34 -2.20 1.82 | -0.03 -0.02 0.04 | 0.00 0.04 | -1.72 -1.70", "Al5 | 0.14 0.69 -3.27 | 0.10 -0.07 0.00 | 0.00 0.00 | 2.58 2.59", "Al6 | 2.76 -0.76 -3.87 | -0.12 0.00 0.10 | 0.00 0.00 | 2.58 2.59"]}, "curves_in_HSE06": {"columns": "x | Q in u½Å | the cell's energy in eV above its own minimum, of Ge_Al–N_O(+2) | of Ge_Al–N_O(+1). Brackets mark a point that the curve leaves out, as one charge's electrons are changing their state there or before it, and a dash one that wasn't obtained.", "points": ["-0.34 | -1.38 | 2.681 | –", "-0.28 | -1.12 | 1.461 | –", "-0.20 | -0.81 | 0.628 | (7.082)", "-0.15 | -0.61 | 0.315 | (6.572)", "0.00 | 0.00 | 0.000 | 4.848", "0.14 | 0.57 | 0.146 | 3.262", "0.29 | 1.15 | 0.439 | 2.091", "0.43 | 1.72 | 0.756 | 1.278", "0.57 | 2.29 | 1.037 | 0.713", "0.71 | 2.87 | 1.260 | 0.324", "0.86 | 3.44 | 1.432 | 0.085", "1.00 | 4.01 | 1.595 | 0.000", "1.19 | 4.76 | 1.917 | 0.177", "1.33 | 5.35 | 2.422 | 0.652", "1.47 | 5.88 | (3.230) | 1.465", "1.58 | 6.36 | (4.426) | 2.680"]}, "host_crystal": {"primitive_cell_Å": ["-4.7596 0.0000 0.0000", "2.3798 -4.1219 0.0000", "-2.3798 1.3740 4.3321"], "supercell_matrix": [[-2, -3, -1], [0, 2, -1], [3, 0, -1]], "nearest_image_Å": 12.7, "means_over_directions_in_r²SCAN": {"optical_permittivity": 3.1, "static_permittivity": 10.1, "mean_longitudinal_optical_phonon_meV": 108}, "masses_of_one_band_and_valley_in_HSE06": {"electron": {"density_of_states": 0.38, "harmonic_mean": 0.38}, "hole": {"density_of_states": 2.1, "harmonic_mean": 0.9}}}, "notes_on_the_results": {"notes_with_values_in_HSE06_unless_they_name_another_method": ["In r²SCAN the search's lowest Ge_Al–N_O(+2) had a net spin of 2 μB, but that method's values here are at HSE06's spin.", "At the other charge's structure Ge_Al–N_O(+2) has a lower electronic state than the one whose values are given: by 0.50 eV in HSE06 (net spin 2 μB), 0.79 eV in DD-r²SCAN (net spin 2 μB) and 0.69 eV in HISS (net spin 2 μB).", "In the search for starts this pair at +2 lay above its separated parts at every Fermi level, so there it isn't bound, and would last only while they can't move.", "In HSE06, DD-r²SCAN, HISS and r²SCAN an atom moves by over 0.6 Å, so one straight vibration describes the change only roughly.", "In DD-r²SCAN the range of the electron's barrier includes an extension from a point at which two orbitals seem to mix, which tends to be too high.", "In r²SCAN the level lies outside the gap, so one of the two charges would give up its carrier to a band."]}, "run_times": ["HSE06 relaxation and search for lower electronic states in our DFT code, 3 runs (190 atoms): 19 to 33 s each on one H100.", "HSE06 in our DFT code: both charges' relaxations, the points of both curves, and the searches for lower electronic states (190 atoms): 216 s on one H100.", "HSE06 relaxation of the perfect supercell, and band edges in the primitive cell, in our DFT code (190 atoms): 22 s on one H200.", "HSE06 electron–phonon couplings with the band edges in our DFT code (190 atoms): 51 s on one H100.", "DD-r²SCAN in our DFT code: both charges' relaxations, the points of both curves, and the searches for lower electronic states (190 atoms): 344 s on one H100.", "DD-r²SCAN relaxation of the perfect supercell, and band edges in the primitive cell, in our DFT code (190 atoms): 14 s on one H200.", "HISS in our DFT code: both charges' relaxations, the points of both curves, and the searches for lower electronic states (190 atoms): 437 s on one H100.", "HISS relaxation of the perfect supercell, and band edges in the primitive cell, in our DFT code (190 atoms): 28 s on one H200.", "r²SCAN in our DFT code: both charges' relaxations, the points of both curves, and the searches for lower electronic states (190 atoms): 803 s on 32 vCPUs (AMD EPYC 9755).", "r²SCAN relaxation of the perfect supercell, and band edges in the primitive cell, in our DFT code (190 atoms): 12 s on 32 vCPUs (AMD EPYC)."]}